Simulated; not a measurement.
{"formula": "In3GaSb4", "space_group": "P-43m", "property": "barrier to an ion's migration", "of": {"ion": "Sb", "charge": -3, "mechanism": "vacancy", "path": "the easiest"}, "method": {"name": "HSE06 in a supercell, on paths from nudged elastic bands in the learned potential PET-MAD", "program": "The DFT code, with UPET 0.3.1 and ASE 3.30 for the paths", "known_error": "In our tests on 21 barriers of charged defects in insulators, nearly all of them vacancies, HSE06 missed the measured one by 0.16 eV on average and was too low in 17, where r²SCAN missed by 0.13 eV; none of those had a charge of over 2, for which supercells err more."}, "notes": ["Those differ slightly, which adds to the error of any difference between the runs, and can by itself fail a check.", "The values leave out spin–orbit coupling.", "The remaining notes are on the crystal's structure and ground state.", "With spin–orbit coupling a gap in r²SCAN+rVV10 is usually too narrow, so it needn't be nearer the real one than the gap without."], "caution": "The crystal's structure or ground state is in some doubt; see the notes after the results.", "structure": {"cell": {"a": 6.418}, "sites": [["In", "3c", 0, 0.5, 0.5], ["Ga", "1a", 0, 0, 0], ["Sb", "4e", 0.2409, 0.2409, 0.2409]], "relaxed_in": "r²SCAN+rVV10", "starting_structure": "an ordered model of a disordered alloy, made by putting other elements into a structure from the Materials Project or the Crystallography Open Database and relaxing it with the learned potential PET-OMat"}, "values": {"barrier_eV": null}, "ground_state": {"method": "r²SCAN+rVV10", "program": "dft", "energy_above_hull_meV_per_atom": 12, "magnetic_order": "none"}, "notes_on_the_results": {"notes": ["No barrier is given, since with the charge of Sb as a simple ion, the vacancy's supercell has no gap left in HSE06, so either that isn't its charge, a level is partly filled, or the supercell is too small.", "The search ran in the learned potential PET-MAD, in a supercell of 64 atoms that repeats every 12.8 Å, with the crystal's lattice held. The vacancy is made by removing Sb³⁻, against a uniform background charge. A real vacancy may take a lower charge than that. The lattice is r²SCAN+rVV10's, and HSE06's own could give another barrier. Nothing is added to HSE06 for the dispersion forces that the ground state's method has.", "r²SCAN+rVV10 by the DFT code ran first, and put the saddle that seems to limit the path at 1.82 eV, with no correction for the cell's size. That isn't HSE06's value.", "Energies are counted from the vacancy's lowest form, and the potential's values, in the same supercell, are in brackets. Those come from structures that the potential relaxed and DFT didn't. The hops calculated in HSE06 are one of 4.70 Å along ⟨110⟩, with its saddle at 1.16 eV (2.12); one of 4.37 Å along ⟨110⟩, at 1.51 eV (1.79).", "DFT's steps broke off before they had settled the saddle at 1.51 eV, so that energy is only the last step's, and is no result. The potential's own energies, on structures that it relaxed and DFT didn't, give 2.12 eV in this supercell. Taken as they stand, DFT's give a path in all three directions at 1.51 eV. That figure comes from a run that broke down, so it is no result.", "In the supercell the potential has 2.12 eV for the saddle that limits its own easiest path, and on the same structures, with no atom moved, a second potential, PET-OMat, has 2.06 eV.", "The remaining notes are on the crystal's structure and ground state.", "Another structure of this formula, one from Alexandria in space group I-42m, lies 7 meV per atom below the crystal.", "In r²SCAN+rVV10, a gap as narrow as this crystal's is often half the real one, or less."]}, "run_times": {"this_property": ["HSE06 single point (8 atoms, 32 k-points): 13 s on 16 vCPUs (AMD EPYC).", "HSE06 single point, 2 runs (63 atoms, 4 k-points, charged cell): 1.8 to 2.0 min each on 32 vCPUs (AMD EPYC).", "r²SCAN+rVV10 single point (8 atoms, 32 k-points): 6 s on 4 vCPUs (AMD EPYC).", "r²SCAN+rVV10 single point, 10 runs (63 atoms, 4 k-points, charged cell): 13 to 25 s each on 16 vCPUs (AMD EPYC), summing to 3.0 min.", "The learned potential PET-MAD, relaxations and nudged elastic bands for a vacancy's hops (63 atoms, at least 4 paths, minima and saddles relaxed again with 255 atoms): 2.6 min on 16 vCPUs (Intel Xeon).", "The learned potential PET-MAD, finite-difference Hessian to precondition DFT's steps, 3 runs (63 atoms): 39 to 46 s each on 4 vCPUs (Intel Xeon), summing to 2.1 min.", "HSE06 single point, 13 runs (63 atoms, 4 k-points, charged cell): 17 to 30 min each on 32 vCPUs (AMD EPYC), summing to 4.9 h.", "Together these used 160 vCPU-hours."]}}